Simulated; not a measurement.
{"series": "Responses to fields and strains: GaN with 4 Mg on cation sites and 4 X on cation sites, in a cell of 48 formula units, as a film at 0% strain", "what_changes": "the element X", "about": "These values are gathered from the members' own records, and the series may have further members that aren't given here. A pair of members is compared in the methods that have both. The methods disagree on it if two put it in opposite orders, each by more than any stated margin, and it's otherwise too close to tell if one is within that margin. Signs are counted likewise. A percentage is null where the mean size is within the margin. Agreement between methods doesn't show that they're right.", "quantities": [{"quantity": "the wurtzite phase's static permittivity along c", "methods_and_checks": ["DFT, for one domain at 0 K, from structures that the learned potential PET-MAD proposed. Each functional has its own relaxations. Against measurements, the static permittivity of stress-free cells in r²SCAN+rVV10 had errors of +0 to +1% (2 values) in GaN."], "members": [{"member": "Ti", "r²SCAN+rVV10": 11.87, "r²SCAN": 11.97, "PBEsol": 12.7, "LDA": 12.24}, {"member": "Zr", "r²SCAN+rVV10": 12.31, "r²SCAN": 12.4, "PBEsol": 13.15, "LDA": 12.68}, {"member": "Hf", "r²SCAN+rVV10": 11.88, "r²SCAN": 11.95, "PBEsol": 12.68, "LDA": 12.22}, {"member": "Si", "r²SCAN+rVV10": 10.59, "r²SCAN": 10.69, "PBEsol": 11.27, "LDA": 10.81}], "agreement": {"margin": 0.05, "all methods": {"on_each_member's_sign": {"agree": 4, "disagree": 0}, "on_each_pair's_order": {"agree": 5, "disagree": 0, "too_close_to_tell": 1}}, "r²SCAN against r²SCAN+rVV10": {"on_each_member's_sign": {"agree": 4, "disagree": 0}, "on_each_pair's_order": {"agree": 5, "disagree": 0, "too_close_to_tell": 1}, "mean_difference": 0.09, "mean_absolute_difference_as_percent_of_the_mean_size": 0.8, "mean_absolute_difference_in_changes_between_members_as_percent_of_their_mean_size": 1.9}, "PBEsol against r²SCAN+rVV10": {"on_each_member's_sign": {"agree": 4, "disagree": 0}, "on_each_pair's_order": {"agree": 5, "disagree": 0, "too_close_to_tell": 1}, "mean_difference": 0.787, "mean_absolute_difference_as_percent_of_the_mean_size": 6.8, "mean_absolute_difference_in_changes_between_members_as_percent_of_their_mean_size": 9.9}, "LDA against r²SCAN+rVV10": {"on_each_member's_sign": {"agree": 4, "disagree": 0}, "on_each_pair's_order": {"agree": 5, "disagree": 0, "too_close_to_tell": 1}, "mean_difference": 0.325, "mean_absolute_difference_as_percent_of_the_mean_size": 2.8, "mean_absolute_difference_in_changes_between_members_as_percent_of_their_mean_size": 9.3}}}, {"quantity": "the wurtzite phase's e33, in C/m²", "methods_and_checks": ["DFT, for one domain at 0 K, from structures that the learned potential PET-MAD proposed. Each functional has its own relaxations. This quantity wasn't checked against measurements in GaN."], "members": [{"member": "Ti", "r²SCAN+rVV10": 0.99, "r²SCAN": 0.92, "PBEsol": 0.97, "LDA": 1.05}, {"member": "Zr", "r²SCAN+rVV10": 1.25, "r²SCAN": 1.18, "PBEsol": 1.24, "LDA": 1.31}, {"member": "Hf", "r²SCAN+rVV10": 1.25, "r²SCAN": 1.17, "PBEsol": 1.23, "LDA": 1.3}, {"member": "Si", "r²SCAN+rVV10": 0.81, "r²SCAN": 0.74, "PBEsol": 0.78, "LDA": 0.85}], "agreement": {"margin": 0.015, "all methods": {"on_each_member's_sign": {"agree": 4, "disagree": 0}, "on_each_pair's_order": {"agree": 5, "disagree": 0, "too_close_to_tell": 1}}, "r²SCAN against r²SCAN+rVV10": {"on_each_member's_sign": {"agree": 4, "disagree": 0}, "on_each_pair's_order": {"agree": 5, "disagree": 0, "too_close_to_tell": 1}, "mean_difference": -0.0725, "mean_absolute_difference_as_percent_of_the_mean_size": 6.7, "mean_absolute_difference_in_changes_between_members_as_percent_of_their_mean_size": 1.9}, "PBEsol against r²SCAN+rVV10": {"on_each_member's_sign": {"agree": 4, "disagree": 0}, "on_each_pair's_order": {"agree": 5, "disagree": 0, "too_close_to_tell": 1}, "mean_difference": -0.02, "mean_absolute_difference_as_percent_of_the_mean_size": 1.9, "mean_absolute_difference_in_changes_between_members_as_percent_of_their_mean_size": 3.8}, "LDA against r²SCAN+rVV10": {"on_each_member's_sign": {"agree": 4, "disagree": 0}, "on_each_pair's_order": {"agree": 5, "disagree": 0, "too_close_to_tell": 1}, "mean_difference": 0.0525, "mean_absolute_difference_as_percent_of_the_mean_size": 4.9, "mean_absolute_difference_in_changes_between_members_as_percent_of_their_mean_size": 4.4}}}, {"quantity": "the wurtzite phase's d33 with its plane clamped, in pm/V", "methods_and_checks": ["DFT, for one domain at 0 K, from structures that the learned potential PET-MAD proposed. Each functional has its own relaxations. This quantity wasn't checked against measurements in GaN."], "members": [{"member": "Ti", "r²SCAN+rVV10": 2.91, "r²SCAN": 2.71, "PBEsol": 3.02, "LDA": 3.06}, {"member": "Zr", "r²SCAN+rVV10": 3.89, "r²SCAN": 3.71, "PBEsol": 4.09, "LDA": 4.06}, {"member": "Hf", "r²SCAN+rVV10": 3.86, "r²SCAN": 3.66, "PBEsol": 4.03, "LDA": 3.99}, {"member": "Si", "r²SCAN+rVV10": 2.13, "r²SCAN": 1.97, "PBEsol": 2.18, "LDA": 2.22}], "agreement": {"margin": 0.05, "all methods": {"on_each_member's_sign": {"agree": 4, "disagree": 0}, "on_each_pair's_order": {"agree": 5, "disagree": 0, "too_close_to_tell": 1}}, "r²SCAN against r²SCAN+rVV10": {"on_each_member's_sign": {"agree": 4, "disagree": 0}, "on_each_pair's_order": {"agree": 5, "disagree": 0, "too_close_to_tell": 1}, "mean_difference": -0.185, "mean_absolute_difference_as_percent_of_the_mean_size": 5.8, "mean_absolute_difference_in_changes_between_members_as_percent_of_their_mean_size": 2.2}, "PBEsol against r²SCAN+rVV10": {"on_each_member's_sign": {"agree": 4, "disagree": 0}, "on_each_pair's_order": {"agree": 5, "disagree": 0, "too_close_to_tell": 1}, "mean_difference": 0.133, "mean_absolute_difference_as_percent_of_the_mean_size": 4.1, "mean_absolute_difference_in_changes_between_members_as_percent_of_their_mean_size": 8.2}, "LDA against r²SCAN+rVV10": {"on_each_member's_sign": {"agree": 4, "disagree": 0}, "on_each_pair's_order": {"agree": 5, "disagree": 0, "too_close_to_tell": 1}, "mean_difference": 0.135, "mean_absolute_difference_as_percent_of_the_mean_size": 4.2, "mean_absolute_difference_in_changes_between_members_as_percent_of_their_mean_size": 4.2}}}, {"quantity": "the wurtzite phase's thickness coupling kt², in %", "methods_and_checks": ["DFT, for one domain at 0 K, from structures that the learned potential PET-MAD proposed. Each functional has its own relaxations. This quantity wasn't checked against measurements in GaN."], "members": [{"member": "Ti", "r²SCAN+rVV10": 2.7, "r²SCAN": 2.3, "PBEsol": 2.5, "LDA": 2.9}, {"member": "Zr", "r²SCAN+rVV10": 4.3, "r²SCAN": 3.8, "PBEsol": 4.2, "LDA": 4.5}, {"member": "Hf", "r²SCAN+rVV10": 4.4, "r²SCAN": 3.9, "PBEsol": 4.2, "LDA": 4.6}, {"member": "Si", "r²SCAN+rVV10": 1.8, "r²SCAN": 1.5, "PBEsol": 1.7, "LDA": 1.9}], "agreement": {"margin": 0.15, "all methods": {"on_each_member's_sign": {"agree": 4, "disagree": 0}, "on_each_pair's_order": {"agree": 5, "disagree": 0, "too_close_to_tell": 1}}, "r²SCAN against r²SCAN+rVV10": {"on_each_member's_sign": {"agree": 4, "disagree": 0}, "on_each_pair's_order": {"agree": 5, "disagree": 0, "too_close_to_tell": 1}, "mean_difference": -0.425, "mean_absolute_difference_as_percent_of_the_mean_size": 12.9, "mean_absolute_difference_in_changes_between_members_as_percent_of_their_mean_size": 7.4}, "PBEsol against r²SCAN+rVV10": {"on_each_member's_sign": {"agree": 4, "disagree": 0}, "on_each_pair's_order": {"agree": 5, "disagree": 0, "too_close_to_tell": 1}, "mean_difference": -0.15, "mean_absolute_difference_as_percent_of_the_mean_size": 4.5, "mean_absolute_difference_in_changes_between_members_as_percent_of_their_mean_size": 4.3}, "LDA against r²SCAN+rVV10": {"on_each_member's_sign": {"agree": 4, "disagree": 0}, "on_each_pair's_order": {"agree": 5, "disagree": 0, "too_close_to_tell": 1}, "mean_difference": 0.175, "mean_absolute_difference_as_percent_of_the_mean_size": 5.3, "mean_absolute_difference_in_changes_between_members_as_percent_of_their_mean_size": 3.2}}}, {"quantity": "the wurtzite phase's C33, in GPa", "methods_and_checks": ["DFT, for one domain at 0 K, from structures that the learned potential PET-MAD proposed. Each functional has its own relaxations. Against measurements, the stiffness of stress-free cells in r²SCAN+rVV10 had errors of −2 to +5% (5 values) in GaN."], "members": [{"member": "Ti", "r²SCAN+rVV10": 341.0, "r²SCAN": 338.0, "PBEsol": 321.0, "LDA": 343.0}, {"member": "Zr", "r²SCAN+rVV10": 322.0, "r²SCAN": 319.0, "PBEsol": 303.0, "LDA": 324.0}, {"member": "Hf", "r²SCAN+rVV10": 323.0, "r²SCAN": 320.0, "PBEsol": 304.0, "LDA": 325.0}, {"member": "Si", "r²SCAN+rVV10": 381.0, "r²SCAN": 376.0, "PBEsol": 359.0, "LDA": 384.0}], "agreement": {"margin": 1.5, "all methods": {"on_each_member's_sign": {"agree": 4, "disagree": 0}, "on_each_pair's_order": {"agree": 5, "disagree": 0, "too_close_to_tell": 1}}, "r²SCAN against r²SCAN+rVV10": {"on_each_member's_sign": {"agree": 4, "disagree": 0}, "on_each_pair's_order": {"agree": 5, "disagree": 0, "too_close_to_tell": 1}, "mean_difference": -3.5, "mean_absolute_difference_as_percent_of_the_mean_size": 1.0, "mean_absolute_difference_in_changes_between_members_as_percent_of_their_mean_size": 3.1}, "PBEsol against r²SCAN+rVV10": {"on_each_member's_sign": {"agree": 4, "disagree": 0}, "on_each_pair's_order": {"agree": 5, "disagree": 0, "too_close_to_tell": 1}, "mean_difference": -20.0, "mean_absolute_difference_as_percent_of_the_mean_size": 5.9, "mean_absolute_difference_in_changes_between_members_as_percent_of_their_mean_size": 5.1}, "LDA against r²SCAN+rVV10": {"on_each_member's_sign": {"agree": 4, "disagree": 0}, "on_each_pair's_order": {"agree": 5, "disagree": 0, "too_close_to_tell": 1}, "mean_difference": 2.25, "mean_absolute_difference_as_percent_of_the_mean_size": 0.7, "mean_absolute_difference_in_changes_between_members_as_percent_of_their_mean_size": 1.5}}}]}